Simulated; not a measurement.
{"formula": "Li2HgPuCl8", "space_group": "P2/m", "property": "magnetic ground state among collinear orders", "method": {"name": "r²SCAN+U (U = 1 eV on Pu)", "program": "dft", "known_error": "Our tests don't give its error for the magnetic order of a compound of Np or Pu, and it can choose the wrong order, or give one to a crystal that really has none."}, "notes": ["The moments are spins alone, and a site's is that within a sphere whose radius is about 0.4 of its atom's shortest bond.", "The values with spin–orbit coupling rest on a further run, with no atom moved and the spins started along c. All the others leave it out. A small change in an actinide's spin doesn't show that the coupling matters little.", "The moments on plutonium are the spins alone, without the orbital moment, which opposes the spin and is usually as large or larger. The real moments on plutonium, and their order, may be quite different, or they may vanish."], "caution": "Some of these results are doubtful; see the notes after them.", "structure": {"cell": {"a": 6.068, "b": 8.173, "c": 6.112, "beta": 94.1}, "sites": [["Li", "2i", 0, 0.2463, 0], ["Hg", "1g", 0.5, 0, 0.5], ["Pu", "1h", 0.5, 0.5, 0.5], ["Cl", "2m", 0.2263, 0, 0.1892], ["Cl", "2n", 0.2098, 0.5, 0.1722], ["Cl", "4o", 0.2679, 0.2739, 0.6838]], "relaxed_in": "r²SCAN+U (U = 1 eV on Pu)", "starting_structure": "a calculated one from the Alexandria database"}, "values": {"magnetic_order": "ferromagnetic", "kind_of_order_is_decided_in_this_method": false, "net_moment_μB_per_formula_unit": 4.0, "magnetisation_T": 0.15, "site_moments_μB": {"Pu": 3.86}, "with_spin_orbit": {"sizes_of_spin_moments_μB": {"Pu": 3.67}, "net_spin_moment_μB_per_formula_unit": 3.86}, "without_it_on_the_same_k_points": {"sizes_of_spin_moments_μB": {"Pu": 3.86}, "net_spin_moment_μB_per_formula_unit": 4.0}, "list_of_orders": [{"order": "spins opposed in none of the Pu–Pu pairs at 6.07 Å, none at 6.11 Å and all at 8.17 Å", "energy_meV_per_magnetic_atom": -0.1}, {"order": "parallel spins", "energy_meV_per_magnetic_atom": 0}, {"order": "spins opposed in all of the Pu–Pu pairs at 6.07 Å, all at 6.11 Å and none at 8.17 Å", "energy_meV_per_magnetic_atom": 0.1}, {"order": "spins opposed in all of the Pu–Pu pairs at 6.07 Å, all at 6.11 Å and all at 8.17 Å", "energy_meV_per_magnetic_atom": 0.1}]}, "ground_state": {"method": "r²SCAN+U", "program": "dft", "energy_above_hull_meV_per_atom": 30}, "notes_on_the_results": {"notes": ["By their coarse meshes of k-points, the list's energies can be several meV off.", "The lowest orders that were compared lie within 1 meV per magnetic atom of each other, so in this method the crystal would order only below about 10 K, if at all, unless other pairs of spins couple more strongly.", "The magnetic order is undecided, since the lowest states are too close to rank with confidence. One of them has opposed spins and no net moment, and the values are for another.", "This is the lowest state found from eight collinear starts. The list's distances and energies, per Pu, are from rougher runs with fewer k-points, on the structure relaxed from parallel spins. With the full k-points, and relaxed only where that promised a gain, the best other state lies within 0.1 meV per Pu of it. In the rougher runs, an opposed order at +0.4 meV per Pu has a gap in r²SCAN+U that is 0.06 eV wider than parallel spins'. The list leaves out further states, from +0.3 up.", "The electrons with a U may settle in several states, and this is the lowest that a search found in this cell."]}}